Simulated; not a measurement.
{"title": "The residual resistivity of amorphous Ru20Al80", "composition, at.%": {"Ru": 20.0, "Al": 80.0}, "series": ["The residual resistivity of amorphous Ru–Al"], "method": "The Kubo–Greenwood formula, summed by our own script on the levels and velocities of plane-wave PAW DFT in VASP 6.6.1, in r²SCAN, PBEsol and LDA, all on structures that PBEsol relaxed at 400 eV on 2×2×2 k-points. Each method has one self-consistent run on each cell, on 8 other inequivalent k-points, at 400 eV, with a Gaussian smearing of 0.1 eV and the PBE PAW datasets Al and Ru. The runs have no spin, and no moments were tried. A periodic cell conducts perfectly by itself, so each one's conductivity, as a mean over directions, was summed with an added scattering rate η of 0.1 to 0.5 eV (a Lorentzian's half width), and fitted to 1/(ρ + aη) + cη. The result is the cells' mean ρ, and the extrapolation is our own. The atoms are at rest, so it leaves out phonons, as well as grain boundaries, surfaces, spin–orbit coupling and localisation beyond the cell.", "structures found by": "Three glasses of 140 atoms in a cube were quenched on the learned potential PET-MAD-XS, which has no spin, with every mass set to 40 u. Each random packing was held at 4200 K for 4 ps, cooled to 1260 K at a fixed volume, in 20 ps, and then further at zero pressure. The learned potential PET-MAD relaxed its atoms, and PBEsol then relaxed those and its volume. That is a far faster quench than any real one, and a deposited film may be less dense, differently ordered, partly crystalline or of several phases.", "our tests": "We haven't tested the size of the glass's cell, or the speed of its quench.", "lab check": "This method missed its lab check on glasses. r²SCAN (or PBEsol, for one with moments) was off by a factor of 1.5 on average, where our limit for passing is 1.35, against the measured resistivities of 14 amorphous alloys of transition metals with Si, Al or N. It was too low for 12 of them, and sevenfold too low for the richest in Si. It also put two of Ti with Si in the wrong order, among three pairs that differ only in composition. All were of two elements, only one had N, and none had Cu, Ru, Rh, Ir, B, C, O or two transition metals.", "results": {"r²SCAN": {"the residual resistivity, in µΩ·cm": 224, "the same from each cell alone, µΩ·cm": [235, 206, 231], "the same from η of 0.2 to 0.6 eV, µΩ·cm": 223, "states at the Fermi level, per eV and atom": 0.3}, "PBEsol": {"the residual resistivity, in µΩ·cm": 212, "the same from each cell alone, µΩ·cm": [222, 198, 214], "the same from η of 0.2 to 0.6 eV, µΩ·cm": 210, "states at the Fermi level, per eV and atom": 0.32}, "LDA": {"the residual resistivity, in µΩ·cm": 211, "the same from each cell alone, µΩ·cm": [222, 199, 213], "the same from η of 0.2 to 0.6 eV, µΩ·cm": 209, "states at the Fermi level, per eV and atom": 0.32}}, "the methods' range, as % of their mean": 6, "each element's rough share of the states at the Fermi level within the atoms' spheres, in r²SCAN, %": {"Ru": 71, "Al": 29}, "the relaxed cells, in PBEsol": {"density, g/cm³": 4.43, "shortest and typical distance from an atom of the first element to the nearest of the second, Å": {"Ru–Ru": [2.75, 3.13], "Ru–Al": [2.36, 2.47], "Al–Al": [2.5, 2.63]}}, "the first cell": {"vectors, Å": [[12.997, 0.0, 0.0], [0.0, 12.997, 0.0], [0.0, 0.0, 12.997]], "atoms, Å": [["Al", 9.85, 0.95, 1.79], ["Al", 9.28, 7.31, 9.86], ["Al", 10.15, 3.15, 8.85], ["Al", 4.6, 7.39, 10.83], ["Al", 6.38, 3.22, 2.84], ["Al", 3.54, 11.29, 5.39], ["Al", 7.12, 2.93, 8.99], ["Al", 7.39, 2.08, 0.59], ["Al", 0.9, 7.8, 2.0], ["Al", 4.86, 7.29, 5.28], ["Al", 5.09, 4.0, 10.5], ["Al", 9.64, 3.67, 2.4], ["Al", 0.64, 1.56, 9.32], ["Al", 3.36, 9.78, 1.58], ["Al", 1.6, 4.31, 10.69], ["Al", 6.76, 0.11, 2.19], ["Al", 9.03, 11.74, 8.03], ["Al", 9.55, 4.84, 10.83], ["Al", 0.65, 2.74, 6.28], ["Al", 5.07, 7.21, 8.03], ["Al", 6.99, 8.65, 11.93], ["Al", 11.22, 5.07, 0.14], ["Al", 8.25, 11.32, 5.4], ["Al", 9.81, 9.6, 6.87], ["Al", 5.94, 9.98, 5.23], ["Al", 9.54, 5.08, 6.46], ["Al", 8.31, 12.5, 12.98], ["Al", 4.64, 2.06, 8.07], ["Al", 4.26, 12.14, 10.61], ["Al", 0.62, 6.34, 12.76], ["Al", 11.64, 6.54, 10.92], ["Al", 12.7, 1.34, 2.85], ["Al", 2.97, 5.61, 4.4], ["Al", 5.62, 4.19, 0.27], ["Al", 7.54, 5.59, 8.52], ["Al", 10.27, 12.85, 4.29], ["Al", 12.12, 5.08, 6.28], ["Al", 3.82, 3.89, 2.45], ["Al", 3.31, 3.12, 12.73], ["Al", 12.48, 11.65, 3.61], ["Al", 11.16, 6.88, 2.3], ["Al", 11.94, 8.61, 0.24], ["Al", 12.73, 3.77, 8.48], ["Al", 6.85, 0.52, 7.11], ["Al", 3.48, 7.21, 2.34], ["Al", 4.92, 11.88, 7.68], ["Al", 5.04, 12.21, 0.33], ["Al", 2.38, 8.04, 8.34], ["Al", 6.23, 12.7, 4.68], ["Al", 0.46, 10.69, 1.14], ["Al", 11.26, 7.99, 8.33], ["Al", 4.25, 1.13, 3.36], ["Al", 7.04, 9.14, 7.45], ["Al", 12.32, 4.28, 2.53], ["Al", 2.28, 0.73, 7.38], ["Al", 1.58, 10.08, 3.62], ["Al", 11.17, 1.2, 7.19], ["Al", 7.02, 10.3, 1.12], ["Al", 8.62, 2.53, 6.52], ["Al", 2.05, 8.55, 12.73], ["Al", 7.25, 6.03, 5.67], ["Al", 0.14, 6.4, 4.22], ["Al", 0.44, 6.26, 8.96], ["Al", 2.33, 12.38, 2.08], ["Al", 1.02, 11.67, 5.86], ["Al", 8.15, 5.13, 0.66], ["Al", 0.31, 0.28, 0.34], ["Al", 5.33, 9.81, 9.51], ["Al", 3.19, 1.93, 10.27], ["Al", 11.85, 2.8, 11.16], ["Al", 10.82, 0.46, 12.35], ["Al", 6.06, 2.6, 5.47], ["Al", 8.62, 1.46, 10.83], ["Al", 8.29, 1.45, 3.93], ["Al", 8.38, 9.83, 9.91], ["Al", 9.37, 8.91, 2.52], ["Al", 8.24, 8.55, 5.04], ["Al", 11.03, 2.8, 4.8], ["Al", 0.26, 8.71, 10.54], ["Al", 10.35, 11.25, 1.95], ["Al", 11.42, 11.59, 6.4], ["Al", 9.56, 7.32, 12.63], ["Al", 1.81, 5.33, 6.75], ["Al", 4.64, 9.85, 12.22], ["Al", 2.74, 9.63, 10.49], ["Al", 11.18, 0.41, 9.62], ["Al", 3.25, 5.79, 12.86], ["Al", 5.15, 4.64, 7.27], ["Al", 9.28, 10.1, 12.62], ["Al", 9.6, 3.05, 12.75], ["Al", 1.49, 3.47, 3.83], ["Al", 12.49, 9.23, 5.12], ["Al", 2.5, 10.99, 8.24], ["Al", 8.66, 6.27, 3.3], ["Al", 10.67, 7.37, 5.44], ["Al", 5.08, 11.17, 2.93], ["Al", 2.29, 8.38, 5.7], ["Al", 6.22, 8.48, 3.06], ["Al", 3.36, 5.43, 9.11], ["Al", 0.21, 9.74, 7.69], ["Al", 5.6, 1.52, 11.57], ["Al", 0.8, 3.79, 0.49], ["Al", 1.2, 12.34, 10.67], ["Al", 11.27, 10.73, 9.16], ["Al", 3.4, 3.13, 5.76], ["Al", 1.98, 0.9, 4.52], ["Al", 7.04, 6.04, 11.34], ["Al", 5.24, 7.48, 0.46], ["Al", 11.93, 11.14, 11.83], ["Al", 6.09, 5.84, 2.45], ["Al", 2.96, 0.59, 12.74], ["Al", 6.98, 12.61, 9.63], ["Ru", 3.9, 9.18, 3.96], ["Ru", 8.87, 1.1, 8.45], ["Ru", 5.01, 1.75, 1.13], ["Ru", 2.05, 1.94, 1.89], ["Ru", 4.34, 9.4, 7.05], ["Ru", 1.19, 2.07, 11.8], ["Ru", 0.26, 7.39, 6.73], ["Ru", 7.41, 3.57, 11.57], ["Ru", 9.47, 11.95, 10.68], ["Ru", 10.94, 5.5, 8.68], ["Ru", 6.68, 11.14, 11.63], ["Ru", 11.7, 2.41, 0.76], ["Ru", 10.86, 9.02, 11.04], ["Ru", 7.65, 7.61, 1.21], ["Ru", 5.29, 4.8, 4.66], ["Ru", 10.24, 10.27, 4.47], ["Ru", 2.11, 6.93, 10.75], ["Ru", 10.77, 5.21, 4.13], ["Ru", 8.2, 3.85, 4.53], ["Ru", 12.53, 0.65, 5.26], ["Ru", 1.69, 5.39, 2.21], ["Ru", 2.31, 3.24, 8.21], ["Ru", 6.86, 7.8, 9.61], ["Ru", 2.45, 11.14, 12.61], ["Ru", 0.21, 12.3, 8.17], ["Ru", 12.08, 9.31, 2.62], ["Ru", 4.39, 0.71, 5.9], ["Ru", 8.86, 7.36, 7.32]]}, "run_times": ["melting and quenching, on the learned potential PET-MAD-XS, 3 runs (140 atoms): 1,286 to 1,342 s each on 4 vCPUs (AMD EPYC).", "relaxations with the learned potential PET-MAD, and not DFT, 3 runs (140 atoms): 42 to 51 s each on 4 vCPUs (Intel Xeon).", "PBEsol relaxation, in VASP, 3 runs (140 atoms): 586 to 1,037 s each on 32 vCPUs (AMD EPYC).", "r²SCAN single point with optical matrix elements, in VASP, 3 runs (140 atoms): 580 to 915 s each on 32 vCPUs (AMD EPYC).", "PBEsol single point with optical matrix elements, in VASP, 3 runs (140 atoms): 289 to 622 s each on 32 vCPUs (AMD EPYC).", "LDA single point with optical matrix elements, in VASP, 3 runs (140 atoms): 247 to 774 s each on 32 vCPUs (AMD EPYC, Intel Xeon)."]}